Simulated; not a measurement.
{"material": "NbB on Ga₂AsSb(001)", "family": "metallic compounds on III–V and II–VI semiconductors", "design": {"semiconductor": "Ga2AsSb", "face": "(001)", "contact": "NbB"}, "name": "NbB on Ga₂AsSb(001)", "semiconductor": "Ga2AsSb", "semiconductor_face": "(001)", "contact": "NbB", "contact_structure": "relaxed from COD 1511254", "contact_space_group": "Cmcm", "spin": "none, so any magnetic order is left out", "terminating_element": null, "segregated_element": null, "method": "Periodic cells of alternating semiconductor and contact, each with two interfaces and its own orientation of the contact, which takes the strain. The learned potential PET-MAD chose each cell's endings and arrangement. Our DFT code then relaxed all but the semiconductor's middle in r²SCAN (PAW, 480 eV). A barrier joins r²SCAN's Fermi level to the bulk's HSE06 band edges through the electrostatic potential in that middle, with spin–orbit coupling in the valence edge. It and the interface energy are means of the cell's two interfaces. The interface energy is against the bulk semiconductor and the strained contact, whose strain energy is the learned potential's, at the chemical potentials given, which are in the middle of any range that is left free, and against the pure element for any added atoms. That with no reservoir has each cell at the potentials that favour it least, of those that the two crystals allow with the difference between the two mixed elements held as given. A relaxation has settled once its forces are under 0.12 eV/Å and the next step promises under 0.03 eV, or once they are under 0.35 eV/Å and two steps have gained under 0.03 eV.", "check_against_measurements": {"summary": "This method failed its comparison with measurements on such contacts. Against 47 published barriers of cleanly laid contacts on III–V crystals, nearly all pure metals and two on an antimony-covered face, it was 0.30 eV off (root mean square), and 0.19 eV too low on average. The difference between two contacts on one crystal was 0.22 eV off, which is worse than the 0.17 eV of predicting none, though the difference between two semiconductors under one metal did beat that. These compounds, the ordered alloys and interface energies are unchecked. So these values are this method's, and aren't known to be a real contact's.", "properties": {}}, "notes": ["arsenic's chemical potential is against its layers as r²SCAN relaxed them, which lie much further apart than in grey arsenic", "every interface is clean and at 0 K; the search lets the outer 3 to 4 Å of each crystal mix, which for a reactive metal can take up most or all of the contact, as that may be only 11 Å thick", "the search is short and can miss the lowest arrangement, and the barriers have no image lowering or band bending", "the k-mesh is shifted to leave out the zone's centre, so states at a band's very edge aren't sampled; a negative barrier means that the Fermi level lies in the band, and its size is rough", "VASP supplied the band edges' small steps from the k-mesh to the true extrema, and the spin–orbit shift", "the two mixed elements' chemical potentials differ as the energies of formation of GaAs and GaSb do, or as nearly as the contact allows", "Ga₂AsSb is an ordered crystal, which stands for the alloy with equal parts", "a parent compound's calculated gap is 0.2 to 0.4 eV too narrow, so this crystal's is probably narrower than the real alloy's"], "caution": "Some of these results are doubtful; see the notes after them.", "electron_barrier_eV": 0.28, "hole_barrier_eV": 0.13, "hse06_band_gap_eV": 0.41, "interface_energy_J_per_m2": 1.77, "interface_energy_with_no_reservoir_J_per_m2": 2.36, "values_are": "means over the cells", "cells_without_a_result": 0, "barrier_standard_error_eV": 0.1, "barrier_standard_error_is": "from the 0.14 eV by which such a contact's cells usually scatter", "chemical_potentials_against_the_elements_eV": {"Ga": -0.2, "As": -0.63, "Sb": -0.2, "Nb": -0.85, "B": -0.85}, "cells": [{"contact_face": "(010)", "contact_strains_percent": [4.2, 0.1], "area_angstrom2": 87.2, "formula": "As27B48Ga40Nb48Sb21", "electron_barrier_eV": 0.31, "hole_barrier_eV": 0.1, "interface_energy_J_per_m2": 1.7, "k_mesh": [4, 4, 1], "largest_force_eV_per_angstrom": 0.066, "relaxation_settled": true, "thickest_mixed_layer_angstrom": 0.0, "contact_atoms": 96, "contact_atoms_over_3.6_angstrom_from_the_semiconductors": 57, "structure_from_the_learned_potential": {"lattice_angstrom": [[4.176, 8.351, 0.0], [-8.351, 4.176, 0.0], [-2.6, -1.607, 38.564]], "species": ["Nb", "Nb", "Nb", "Nb", "Nb", "Nb", "Nb", "Nb", "B", "B", "B", "B", "B", "B", "B", "B", "B", "B", "B", "B", "B", "B", "B", "B", "Nb", "Nb", "Nb", "Nb", "Nb", "Nb", "Nb", "Nb", "As", "As", "As", "As", "As", "As", "Ga", "Ga", "Ga", "Ga", "Ga", "Sb", "Sb", "Sb", "Sb", "Sb", "Ga", "Ga", "Ga", "Ga", "Ga", "As", "As", "As", "As", "As", "Ga", "Ga", "Ga", "Ga", "Ga", "Sb", "Sb", "Sb", "Sb", "Sb", "Ga", "Ga", "Ga", "Ga", "Ga", "As", "As", "As", "As", "As", "Ga", "Ga", "Ga", "Ga", "Ga", "Sb", "Sb", "Sb", "Sb", "Sb", "Ga", "Ga", "Ga", "Ga", "Ga", "As", "As", "As", "As", "As", "Ga", "Ga", "Ga", "Ga", "Ga", "Sb", "Sb", "Sb", "Sb", "Sb", "Ga", "Ga", "Ga", "Ga", "Ga", "As", "As", "Sb", "As", "As", "As", "As", "Nb", "Nb", "Nb", "Nb", "Nb", "Nb", "Nb", "Nb", "B", "B", "B", "B", "B", "B", "B", "B", "B", "B", "B", "B", "B", "B", "B", "B", "Nb", "Nb", "Nb", "Nb", "Nb", "Nb", "Nb", "Nb", "Nb", "Nb", "Nb", "Nb", "Nb", "Nb", "Nb", "Nb", "B", "B", "B", "B", "B", "B", "B", "B", "B", "B", "B", "B", "B", "B", "B", "B", "Nb", "Nb", "Nb", "Nb", "Nb", "Nb", "Nb", "Nb"], "cartesian_positions_angstrom": [[-3.669, 4.706, -17.442], [-4.698, 7.839, -17.442], [2.606, 6.797, -17.442], [-2.621, 1.572, -17.441], [-0.521, 5.744, -17.442], [0.507, 2.623, -17.441], [-1.565, 8.872, -17.441], [-6.8, 3.672, -17.44], [-2.607, 6.78, -16.724], [-5.757, 5.763, -16.723], [1.572, 4.708, -16.7], [-1.585, 3.66, -16.697], [0.522, 7.827, -16.698], [-0.536, 0.54, -16.696], [-3.647, 9.933, -16.685], [-4.719, 2.61, -16.685], [2.08, 8.362, -15.799], [-5.212, 9.413, -15.771], [-3.156, 3.131, -15.771], [-0.008, 4.182, -15.759], [-1.03, 7.284, -15.743], [-7.337, 5.261, -15.741], [-2.096, 10.446, -15.738], [-4.183, 6.272, -15.713], [-3.064, 8.33, -14.934], [-5.299, 4.214, -14.932], [1.074, 6.257, -14.928], [-1.088, 2.109, -14.923], [-2.107, 5.231, -14.925], [-6.254, 7.312, -14.924], [-4.161, 11.556, -14.894], [-0.027, 9.337, -14.893], [-0.006, 4.188, -13.589], [-5.085, 9.295, -13.564], [-3.279, 3.247, -13.567], [2.085, 8.354, -13.414], [-6.836, 3.873, -12.862], [-1.526, 8.656, -12.862], [-6.204, 6.236, -12.358], [-2.149, 6.29, -12.352], [-2.092, 1.925, -11.702], [2.099, 6.439, -11.688], [-2.091, 10.442, -11.4], [-4.177, 6.269, -10.502], [0.176, 2.13, -10.384], [-0.176, 6.232, -10.383], [-4.104, 2.1, -10.021], [-4.243, 10.44, -10.01], [0.002, 4.18, -8.726], [-4.228, 8.206, -8.683], [-4.121, 4.331, -8.686], [0.015, 0.127, -8.645], [-0.012, 8.24, -8.648], [-6.23, 4.216, -7.295], [2.06, 4.146, -7.29], [2.089, 8.356, -7.279], [-2.058, 4.214, -7.291], [-2.117, 8.319, -7.295], [-2.088, 10.444, -5.931], [-6.27, 6.265, -5.896], [2.099, 6.257, -5.916], [-2.099, 2.105, -5.916], [-2.082, 6.271, -5.896], [-4.176, 2.088, -4.326], [-4.176, 6.264, -4.326], [-4.176, 10.439, -4.326], [0.0, 2.088, -4.326], [0.0, 6.264, -4.326], [-4.176, 4.176, -2.748], [-4.176, 8.351, -2.748], [0.0, 0.0, -2.748], [0.0, 4.176, -2.748], [0.0, 8.351, -2.748], [-6.264, 4.176, -1.374], [2.088, 4.176, -1.374], [2.088, 8.351, -1.374], [-2.088, 4.176, -1.374], [-2.088, 8.351, -1.374], [-2.088, 10.439, 0.0], [-6.264, 6.264, 0.0], [2.088, 6.264, 0.0], [-2.088, 2.088, 0.0], [-2.088, 6.264, 0.0], [-4.176, 2.088, 1.579], [-4.176, 6.264, 1.579], [-4.176, 10.439, 1.579], [0.0, 2.088, 1.579], [0.0, 6.264, 1.579], [-4.176, 4.176, 3.158], [-4.176, 8.351, 3.158], [0.0, 0.0, 3.158], [0.0, 4.176, 3.158], [0.0, 8.351, 3.158], [-6.264, 4.176, 4.531], [2.088, 4.176, 4.531], [2.088, 8.351, 4.531], [-2.088, 4.176, 4.531], [-2.088, 8.351, 4.531], [-1.978, 10.42, 5.944], [-6.22, 6.263, 5.898], [2.043, 6.265, 5.889], [-2.19, 2.106, 5.946], [-2.093, 6.264, 5.904], [-4.165, 10.414, 7.37], [-0.011, 2.114, 7.388], [-0.027, 6.303, 7.524], [-4.151, 6.205, 7.539], [-4.172, 2.083, 7.739], [-8.352, 4.168, 8.851], [-4.412, 8.389, 9.025], [0.221, 4.143, 9.058], [0.076, 8.191, 9.459], [-4.235, 4.307, 9.48], [2.367, 7.804, 10.327], [-6.537, 4.659, 10.332], [-2.078, 6.23, 10.685], [-6.256, 8.327, 10.867], [-3.167, 9.454, 11.071], [-1.005, 3.0, 11.078], [-0.001, 10.409, 11.155], [3.053, 6.248, 12.391], [-7.22, 6.216, 12.391], [-3.113, 4.125, 12.405], [-1.058, 8.336, 12.403], [0.022, 5.159, 12.426], [-4.192, 7.295, 12.429], [-2.092, 11.473, 12.44], [2.092, 9.336, 12.441], [1.007, 7.266, 13.234], [-5.181, 5.191, 13.235], [-2.086, 6.229, 13.238], [-4.175, 12.494, 13.243], [-1.018, 3.09, 13.288], [-3.155, 9.366, 13.288], [-6.262, 8.317, 13.312], [0.0, 10.405, 13.313], [-0.528, 6.75, 14.181], [-3.645, 5.708, 14.182], [-4.706, 8.841, 14.21], [-6.777, 4.672, 14.208], [2.603, 7.788, 14.21], [0.533, 3.618, 14.213], [-1.572, 9.875, 14.23], [-2.603, 2.584, 14.231], [-1.559, 4.673, 14.936], [-2.611, 7.786, 14.936], [-3.661, 10.929, 14.945], [-0.51, 1.531, 14.945], [1.561, 5.711, 14.954], [-5.731, 6.749, 14.955], [0.522, 8.832, 14.952], [-4.694, 3.627, 14.953], [-1.567, 9.885, 16.787], [-0.521, 6.752, 16.786], [2.609, 7.798, 16.786], [-4.696, 8.839, 16.789], [-3.65, 5.71, 16.786], [-2.606, 2.577, 16.786], [0.525, 3.623, 16.79], [-6.782, 4.664, 16.788], [-2.609, 7.796, 17.509], [-1.562, 4.664, 17.507], [1.568, 5.708, 17.514], [-5.738, 6.753, 17.513], [-4.695, 3.619, 17.511], [0.523, 8.842, 17.51], [-0.521, 1.534, 17.511], [-3.652, 10.928, 17.512], [-1.043, 8.319, 18.557], [0.002, 5.187, 18.559], [-5.218, 10.407, 18.557], [-4.174, 7.274, 18.557], [-3.128, 4.142, 18.555], [2.088, 9.365, 18.558], [-7.304, 6.232, 18.561], [-2.087, 11.449, 18.561], [-2.083, 6.228, 19.279], [-1.036, 3.101, 19.286], [-6.257, 8.319, 19.285], [-5.215, 5.183, 19.284], [-0.002, 10.406, 19.285], [1.044, 7.278, 19.279], [-4.174, 12.498, 19.284], [-3.132, 9.363, 19.284]]}, "structure_relaxed_in_r2scan": {"lattice_angstrom": [[4.176, 8.351, 0.0], [-8.351, 4.176, 0.0], [-2.6, -1.608, 38.58]], "species": ["Nb", "Nb", "Nb", "Nb", "Nb", "Nb", "Nb", "Nb", "B", "B", "B", "B", "B", "B", "B", "B", "B", "B", "B", "B", "B", "B", "B", "B", "Nb", "Nb", "Nb", "Nb", "Nb", "Nb", "Nb", "Nb", "As", "As", "As", "As", "As", "As", "Ga", "Ga", "Ga", "Ga", "Ga", "Sb", "Sb", "Sb", "Sb", "Sb", "Ga", "Ga", "Ga", "Ga", "Ga", "As", "As", "As", "As", "As", "Ga", "Ga", "Ga", "Ga", "Ga", "Sb", "Sb", "Sb", "Sb", "Sb", "Ga", "Ga", "Ga", "Ga", "Ga", "As", "As", "As", "As", "As", "Ga", "Ga", "Ga", "Ga", "Ga", "Sb", "Sb", "Sb", "Sb", "Sb", "Ga", "Ga", "Ga", "Ga", "Ga", "As", "As", "As", "As", "As", "Ga", "Ga", "Ga", "Ga", "Ga", "Sb", "Sb", "Sb", "Sb", "Sb", "Ga", "Ga", "Ga", "Ga", "Ga", "As", "As", "Sb", "As", "As", "As", "As", "Nb", "Nb", "Nb", "Nb", "Nb", "Nb", "Nb", "Nb", "B", "B", "B", "B", "B", "B", "B", "B", "B", "B", "B", "B", "B", "B", "B", "B", "Nb", "Nb", "Nb", "Nb", "Nb", "Nb", "Nb", "Nb", "Nb", "Nb", "Nb", "Nb", "Nb", "Nb", "Nb", "Nb", "B", "B", "B", "B", "B", "B", "B", "B", "B", "B", "B", "B", "B", "B", "B", "B", "Nb", "Nb", "Nb", "Nb", "Nb", "Nb", "Nb", "Nb"], "cartesian_positions_angstrom": [[-3.675, 4.711, -17.453], [-4.689, 7.828, -17.454], [2.604, 6.79, -17.469], [-2.614, 1.574, -17.469], [-0.519, 5.746, -17.46], [0.507, 2.617, -17.46], [-1.561, 8.869, -17.438], [-6.802, 3.667, -17.438], [-2.598, 6.772, -16.703], [-5.766, 5.768, -16.703], [1.568, 4.708, -16.704], [-1.58, 3.656, -16.705], [0.524, 7.818, -16.704], [-0.537, 0.545, -16.705], [-3.645, 9.934, -16.682], [-4.719, 2.607, -16.679], [2.081, 8.359, -15.842], [-5.205, 9.416, -15.779], [-3.16, 3.124, -15.778], [-0.006, 4.182, -15.769], [-1.022, 7.269, -15.73], [-7.342, 5.271, -15.731], [-2.093, 10.446, -15.744], [-4.18, 6.272, -15.718], [-3.086, 8.317, -14.917], [-5.278, 4.228, -14.917], [1.088, 6.264, -14.897], [-1.099, 2.1, -14.896], [-2.122, 5.223, -14.922], [-6.241, 7.316, -14.922], [-4.195, 11.555, -14.887], [0.005, 9.335, -14.887], [-0.004, 4.179, -13.593], [-5.074, 9.307, -13.543], [-3.288, 3.235, -13.544], [2.082, 8.358, -13.382], [-6.853, 3.885, -12.854], [-1.508, 8.645, -12.854], [-6.196, 6.245, -12.326], [-2.157, 6.286, -12.321], [-2.072, 1.932, -11.678], [2.07, 6.425, -11.675], [-2.09, 10.441, -11.421], [-4.178, 6.266, -10.488], [0.191, 2.125, -10.377], [-0.191, 6.232, -10.375], [-4.106, 2.099, -10.023], [-4.248, 10.434, -10.02], [0.0, 4.178, -8.711], [-4.237, 8.204, -8.676], [-4.116, 4.328, -8.677], [0.019, 0.109, -8.638], [-0.02, 8.249, -8.639], [-6.226, 4.211, -7.292], [2.058, 4.146, -7.284], [2.087, 8.354, -7.277], [-2.059, 4.21, -7.285], [-2.126, 8.32, -7.293], [-2.088, 10.441, -5.929], [-6.27, 6.262, -5.891], [2.099, 6.254, -5.912], [-2.1, 2.102, -5.912], [-2.081, 6.269, -5.892], [-4.176, 2.088, -4.326], [-4.176, 6.264, -4.326], [-4.176, 10.439, -4.326], [0.0, 2.088, -4.326], [0.0, 6.264, -4.326], [-4.176, 4.176, -2.748], [-4.176, 8.351, -2.748], [0.0, 0.0, -2.748], [0.0, 4.176, -2.748], [0.0, 8.351, -2.748], [-6.264, 4.176, -1.374], [2.088, 4.176, -1.374], [2.088, 8.351, -1.374], [-2.088, 4.176, -1.374], [-2.088, 8.351, -1.374], [-2.088, 10.439, 0.0], [-6.264, 6.264, 0.0], [2.088, 6.264, 0.0], [-2.088, 2.088, 0.0], [-2.088, 6.264, 0.0], [-4.176, 2.088, 1.579], [-4.176, 6.264, 1.579], [-4.176, 10.439, 1.579], [0.0, 2.088, 1.579], [0.0, 6.264, 1.579], [-4.176, 4.176, 3.158], [-4.176, 8.351, 3.158], [0.0, 0.0, 3.158], [0.0, 4.176, 3.158], [0.0, 8.351, 3.158], [-6.264, 4.176, 4.531], [2.088, 4.176, 4.531], [2.088, 8.351, 4.531], [-2.088, 4.176, 4.531], [-2.088, 8.351, 4.531], [-1.983, 10.416, 5.934], [-6.228, 6.263, 5.887], [2.051, 6.262, 5.88], [-2.186, 2.11, 5.938], [-2.091, 6.263, 5.893], [-4.167, 10.415, 7.36], [-0.006, 2.11, 7.378], [-0.03, 6.286, 7.503], [-4.146, 6.221, 7.514], [-4.173, 2.075, 7.717], [-8.354, 4.166, 8.859], [-4.389, 8.376, 9.013], [0.199, 4.152, 9.04], [0.076, 8.197, 9.374], [-4.24, 4.295, 9.385], [2.341, 7.823, 10.317], [-6.512, 4.647, 10.317], [-2.081, 6.233, 10.733], [-6.259, 8.321, 10.859], [-3.175, 9.489, 11.027], [-0.997, 2.969, 11.032], [-0.002, 10.406, 11.147], [3.056, 6.239, 12.389], [-7.223, 6.222, 12.385], [-3.11, 4.108, 12.41], [-1.062, 8.352, 12.41], [0.027, 5.144, 12.399], [-4.196, 7.316, 12.408], [-2.103, 11.466, 12.439], [2.105, 9.345, 12.443], [1.004, 7.263, 13.234], [-5.174, 5.196, 13.232], [-2.086, 6.23, 13.255], [-4.173, 12.493, 13.259], [-1.028, 3.088, 13.294], [-3.143, 9.371, 13.296], [-6.26, 8.317, 13.338], [0.002, 10.407, 13.314], [-0.525, 6.743, 14.17], [-3.646, 5.716, 14.173], [-4.702, 8.834, 14.22], [-6.775, 4.677, 14.188], [2.604, 7.784, 14.192], [0.531, 3.625, 14.217], [-1.571, 9.872, 14.24], [-2.601, 2.589, 14.243], [-1.563, 4.668, 14.954], [-2.61, 7.791, 14.958], [-3.664, 10.935, 14.958], [-0.511, 1.527, 14.956], [1.557, 5.712, 14.965], [-5.728, 6.751, 14.966], [0.521, 8.828, 14.963], [-4.694, 3.634, 14.963], [-1.562, 9.88, 16.792], [-0.523, 6.747, 16.792], [2.612, 7.791, 16.795], [-4.693, 8.836, 16.797], [-3.646, 5.71, 16.794], [-2.607, 2.575, 16.79], [0.526, 3.624, 16.796], [-6.779, 4.666, 16.793], [-2.608, 7.795, 17.516], [-1.563, 4.661, 17.512], [1.571, 5.708, 17.523], [-5.737, 6.749, 17.523], [-4.697, 3.618, 17.516], [0.524, 8.841, 17.515], [-0.516, 1.528, 17.518], [-3.651, 10.931, 17.522], [-1.044, 8.315, 18.563], [0.007, 5.186, 18.564], [-5.215, 10.408, 18.57], [-4.174, 7.27, 18.569], [-3.129, 4.14, 18.563], [2.091, 9.363, 18.565], [-7.302, 6.227, 18.569], [-2.09, 11.449, 18.569], [-2.081, 6.223, 19.286], [-1.039, 3.1, 19.294], [-6.259, 8.321, 19.297], [-5.215, 5.184, 19.294], [-0.002, 10.406, 19.295], [1.044, 7.279, 19.286], [-4.175, 12.496, 19.3], [-3.13, 9.354, 19.296]]}}, {"contact_face": "(110)", "contact_strains_percent": [-0.1, -1.7], "area_angstrom2": 87.2, "formula": "As25B48Ga40Nb60Sb20", "electron_barrier_eV": 0.26, "hole_barrier_eV": 0.15, "interface_energy_J_per_m2": 1.85, "rough_electron_barriers_at_the_semiconductors_upper_and_lower_faces_from_the_field_in_its_middle_eV": [0.33, 0.19], "depth_of_the_deepest_atom_whose_bonding_differs_from_the_bulks_angstrom": 4.8, "k_mesh": [4, 4, 1], "largest_force_eV_per_angstrom": 0.107, "relaxation_settled": true, "thickest_mixed_layer_angstrom": 0.0, "contact_atoms": 108, "contact_atoms_over_3.6_angstrom_from_the_semiconductors": 80, "structure_from_the_learned_potential": {"lattice_angstrom": [[4.176, 8.351, 0.0], [-8.351, 4.176, 0.0], [5.587, 2.63, 38.957]], "species": ["Nb", "Nb", "Nb", "Nb", "Nb", "Nb", "B", "B", "B", "B", "B", "B", "B", "B", "B", "B", "B", "B", "Nb", "Nb", "Nb", "Nb", "Nb", "Nb", "Nb", "Nb", "Nb", "Nb", "Nb", "Nb", "As", "As", "As", "As", "As", "Ga", "As", "Ga", "Ga", "Ga", "Ga", "Ga", "Sb", "Sb", "Sb", "Sb", "Sb", "Ga", "Ga", "Ga", "Ga", "Ga", "As", "As", "As", "As", "As", "Ga", "Ga", "Ga", "Ga", "Ga", "Sb", "Sb", "Sb", "Sb", "Sb", "Ga", "Ga", "Ga", "Ga", "Ga", "As", "As", "As", "As", "As", "Ga", "Ga", "Ga", "Ga", "Ga", "Sb", "Sb", "Sb", "Sb", "Sb", "Ga", "Ga", "Ga", "Ga", "Ga", "As", "As", "As", "As", "As", "Ga", "Ga", "Ga", "Ga", "Ga", "Sb", "Sb", "Sb", "Ga", "Sb", "Ga", "Sb", "Ga", "Ga", "As", "As", "As", "As", "Nb", "Nb", "Nb", "Nb", "Nb", "Nb", "Nb", "Nb", "Nb", "Nb", "Nb", "Nb", "B", "B", "B", "B", "B", "B", "B", "B", "B", "B", "B", "B", "Nb", "Nb", "Nb", "Nb", "Nb", "Nb", "Nb", "Nb", "Nb", "Nb", "Nb", "Nb", "B", "B", "B", "B", "B", "B", "B", "B", "B", "B", "B", "B", "Nb", "Nb", "Nb", "Nb", "Nb", "Nb", "Nb", "Nb", "Nb", "Nb", "Nb", "Nb", "B", "B", "B", "B", "B", "B", "B", "B", "B", "B", "B", "B", "Nb", "Nb", "Nb", "Nb", "Nb", "Nb"], "cartesian_positions_angstrom": [[-2.964, 10.778, -18.001], [-5.048, 6.597, -17.998], [-2.264, 5.216, -17.989], [0.523, 3.828, -17.99], [2.605, 7.996, -17.985], [-0.184, 9.381, -17.98], [-0.571, 1.648, -17.086], [-6.132, 4.416, -17.084], [-3.356, 3.038, -17.074], [-4.057, 8.593, -17.073], [-1.268, 7.215, -17.064], [1.524, 5.825, -17.061], [-5.16, 2.89, -16.71], [-2.374, 1.519, -16.708], [-7.952, 4.294, -16.7], [-3.069, 7.064, -16.698], [-5.858, 8.465, -16.694], [-0.278, 5.688, -16.684], [-1.367, 3.534, -15.906], [-6.932, 6.277, -15.904], [-4.843, 10.47, -15.892], [0.709, 7.704, -15.872], [-2.109, 9.064, -15.868], [-4.167, 4.881, -15.843], [-6.599, 3.43, -14.968], [-1.065, 0.756, -14.924], [-3.814, 2.095, -14.918], [-4.539, 7.616, -14.919], [-1.712, 6.27, -14.886], [1.097, 4.898, -14.85], [0.036, 2.807, -13.805], [2.194, 7.072, -13.703], [-5.709, 5.486, -13.688], [-2.723, 4.129, -13.689], [-0.73, 8.413, -13.675], [-3.686, 9.861, -13.488], [-5.714, 8.429, -12.727], [-3.213, 6.563, -12.689], [-1.413, 10.704, -12.665], [-0.049, 6.123, -12.655], [-2.089, 1.887, -12.393], [-6.132, 6.391, -11.324], [-4.089, 2.065, -10.449], [-4.789, 10.487, -10.339], [-0.175, 2.05, -10.297], [-3.825, 6.291, -10.115], [0.622, 6.259, -10.088], [-0.015, 8.425, -8.707], [-4.11, 4.064, -8.726], [-4.22, 8.491, -8.687], [4.081, 8.331, -8.662], [0.044, 4.107, -8.655], [-6.263, 4.156, -7.372], [2.1, 4.121, -7.242], [2.038, 8.398, -7.238], [-2.059, 4.18, -7.289], [-2.105, 8.405, -7.33], [-2.078, 10.464, -5.924], [-6.26, 6.208, -5.907], [2.078, 6.259, -5.904], [-2.086, 2.122, -5.88], [-2.093, 6.298, -5.93], [-4.176, 2.088, -4.326], [-4.176, 6.264, -4.326], [-4.176, 10.439, -4.326], [0.0, 2.088, -4.326], [0.0, 6.264, -4.326], [-4.176, 4.176, -2.748], [-4.176, 8.351, -2.748], [0.0, 0.0, -2.748], [0.0, 4.176, -2.748], [0.0, 8.351, -2.748], [-6.264, 4.176, -1.374], [2.088, 4.176, -1.374], [2.088, 8.351, -1.374], [-2.088, 4.176, -1.374], [-2.088, 8.351, -1.374], [-2.088, 10.439, 0.0], [-6.264, 6.264, 0.0], [2.088, 6.264, 0.0], [-2.088, 2.088, 0.0], [-2.088, 6.264, 0.0], [-4.176, 2.088, 1.579], [-4.176, 6.264, 1.579], [-4.176, 10.439, 1.579], [0.0, 2.088, 1.579], [0.0, 6.264, 1.579], [-4.176, 4.176, 3.158], [-4.176, 8.351, 3.158], [0.0, 0.0, 3.158], [0.0, 4.176, 3.158], [0.0, 8.351, 3.158], [-6.264, 4.176, 4.531], [2.088, 4.176, 4.531], [2.088, 8.351, 4.531], [-2.088, 4.176, 4.531], [-2.088, 8.351, 4.531], [-1.261, 10.438, 5.73], [-6.167, 6.269, 5.946], [2.109, 6.267, 5.908], [-2.868, 2.176, 5.977], [-2.308, 6.269, 5.74], [-0.186, 5.365, 7.016], [-0.04, 8.109, 8.203], [-4.048, 5.634, 7.62], [-2.332, 3.373, 8.207], [0.66, 2.175, 8.22], [2.845, 6.361, 8.316], [-2.69, 10.052, 8.135], [-2.452, 6.895, 9.388], [-7.233, 4.024, 9.415], [0.307, 5.397, 9.678], [-5.171, 8.162, 9.555], [-4.56, 2.683, 9.575], [2.514, 9.506, 9.602], [-0.691, 3.291, 10.72], [-3.447, 4.709, 10.714], [-6.248, 6.142, 10.767], [-4.153, 10.278, 10.764], [1.419, 7.481, 10.703], [-1.37, 8.926, 10.703], [-3.808, 7.497, 11.712], [1.753, 4.683, 11.735], [-3.13, 1.91, 11.725], [-1.085, 6.1, 11.721], [-0.315, 0.507, 11.746], [-5.909, 3.344, 11.742], [-2.127, 3.922, 12.522], [0.663, 2.528, 12.536], [-4.892, 5.328, 12.525], [-0.037, 8.09, 12.511], [2.747, 6.699, 12.529], [-2.808, 9.497, 12.532], [-1.145, 2.389, 12.904], [-3.925, 3.793, 12.901], [-6.705, 5.196, 12.92], [-4.622, 9.35, 12.92], [0.929, 6.565, 12.898], [-1.836, 7.978, 12.899], [-0.151, 4.395, 13.817], [-5.708, 7.182, 13.83], [1.942, 8.566, 13.813], [-2.93, 5.783, 13.831], [-0.836, 9.964, 13.82], [-3.626, 11.348, 13.84], [-3.291, 8.536, 14.742], [-5.379, 4.362, 14.74], [2.271, 5.754, 14.739], [0.185, 1.578, 14.746], [-0.51, 7.146, 14.735], [-2.597, 2.97, 14.737], [-4.378, 6.365, 15.671], [-2.288, 10.54, 15.67], [1.187, 3.582, 15.669], [3.276, 7.757, 15.669], [-1.594, 4.974, 15.667], [0.494, 9.149, 15.664], [-3.409, 4.823, 16.028], [-1.32, 9.0, 16.025], [-6.194, 6.215, 16.029], [-4.106, 10.389, 16.03], [-0.626, 3.432, 16.025], [1.461, 7.607, 16.024], [-4.49, 2.66, 16.943], [-2.403, 6.835, 16.942], [-7.274, 4.051, 16.945], [-5.187, 8.227, 16.944], [-1.707, 1.267, 16.943], [0.381, 5.443, 16.941], [-2.773, 9.575, 17.85], [-4.863, 5.398, 17.85], [2.794, 6.791, 17.849], [0.705, 2.614, 17.85], [0.011, 8.182, 17.847], [-2.077, 4.006, 17.849], [-3.857, 7.409, 18.764], [-5.943, 3.235, 18.765], [1.711, 4.623, 18.766], [-0.374, 0.451, 18.766], [-1.071, 6.017, 18.76], [-3.159, 1.841, 18.764], [-2.888, 5.867, 19.12], [-0.798, 10.043, 19.122], [-5.671, 7.259, 19.124], [-3.581, 11.436, 19.125], [-0.102, 4.474, 19.121], [1.986, 8.65, 19.122], [-3.973, 3.695, 20.048], [-1.883, 7.871, 20.046], [-6.755, 5.088, 20.059], [-4.668, 9.267, 20.046], [-1.188, 2.303, 20.052], [0.905, 6.481, 20.05]]}, "structure_relaxed_in_r2scan": {"lattice_angstrom": [[4.176, 8.351, 0.0], [-8.351, 4.176, 0.0], [5.564, 2.608, 38.959]], "species": ["Nb", "Nb", "Nb", "Nb", "Nb", "Nb", "B", "B", "B", "B", "B", "B", "B", "B", "B", "B", "B", "B", "Nb", "Nb", "Nb", "Nb", "Nb", "Nb", "Nb", "Nb", "Nb", "Nb", "Nb", "Nb", "As", "As", "As", "As", "As", "Ga", "As", "Ga", "Ga", "Ga", "Ga", "Ga", "Sb", "Sb", "Sb", "Sb", "Sb", "Ga", "Ga", "Ga", "Ga", "Ga", "As", "As", "As", "As", "As", "Ga", "Ga", "Ga", "Ga", "Ga", "Sb", "Sb", "Sb", "Sb", "Sb", "Ga", "Ga", "Ga", "Ga", "Ga", "As", "As", "As", "As", "As", "Ga", "Ga", "Ga", "Ga", "Ga", "Sb", "Sb", "Sb", "Sb", "Sb", "Ga", "Ga", "Ga", "Ga", "Ga", "As", "As", "As", "As", "As", "Ga", "Ga", "Ga", "Ga", "Ga", "Sb", "Sb", "Sb", "Ga", "Sb", "Ga", "Sb", "Ga", "Ga", "As", "As", "As", "As", "Nb", "Nb", "Nb", "Nb", "Nb", "Nb", "Nb", "Nb", "Nb", "Nb", "Nb", "Nb", "B", "B", "B", "B", "B", "B", "B", "B", "B", "B", "B", "B", "Nb", "Nb", "Nb", "Nb", "Nb", "Nb", "Nb", "Nb", "Nb", "Nb", "Nb", "Nb", "B", "B", "B", "B", "B", "B", "B", "B", "B", "B", "B", "B", "Nb", "Nb", "Nb", "Nb", "Nb", "Nb", "Nb", "Nb", "Nb", "Nb", "Nb", "Nb", "B", "B", "B", "B", "B", "B", "B", "B", "B", "B", "B", "B", "Nb", "Nb", "Nb", "Nb", "Nb", "Nb"], "cartesian_positions_angstrom": [[-2.94, 10.799, -17.993], [-5.029, 6.612, -18.0], [-2.24, 5.234, -17.983], [0.548, 3.843, -17.995], [2.625, 8.012, -17.987], [-0.16, 9.402, -17.982], [-0.548, 1.662, -17.089], [-6.115, 4.436, -17.089], [-3.336, 3.055, -17.071], [-4.038, 8.599, -17.058], [-1.248, 7.231, -17.06], [1.546, 5.844, -17.069], [-5.141, 2.91, -16.703], [-2.355, 1.531, -16.707], [-7.937, 4.309, -16.695], [-3.052, 7.078, -16.69], [-5.836, 8.475, -16.692], [-0.258, 5.7, -16.685], [-1.349, 3.551, -15.9], [-6.916, 6.303, -15.883], [-4.814, 10.494, -15.874], [0.733, 7.718, -15.841], [-2.073, 9.093, -15.866], [-4.147, 4.912, -15.819], [-6.572, 3.454, -14.964], [-1.041, 0.815, -14.89], [-3.794, 2.109, -14.895], [-4.535, 7.617, -14.9], [-1.687, 6.299, -14.867], [1.126, 4.933, -14.849], [0.046, 2.858, -13.77], [2.237, 7.12, -13.678], [-5.707, 5.488, -13.646], [-2.709, 4.116, -13.695], [-0.748, 8.458, -13.657], [-3.649, 9.856, -13.433], [-5.705, 8.446, -12.706], [-3.184, 6.535, -12.674], [-1.417, 10.752, -12.645], [-0.047, 6.085, -12.656], [-2.166, 1.712, -12.335], [-6.164, 6.402, -11.32], [-4.16, 2.058, -10.42], [-4.835, 10.461, -10.321], [-0.198, 2.014, -10.293], [-3.847, 6.276, -10.124], [0.606, 6.24, -10.088], [-0.025, 8.402, -8.687], [-4.109, 4.068, -8.707], [-4.232, 8.469, -8.674], [4.08, 8.312, -8.642], [0.029, 4.077, -8.647], [-6.262, 4.142, -7.36], [2.088, 4.094, -7.237], [2.033, 8.387, -7.229], [-2.065, 4.172, -7.277], [-2.116, 8.39, -7.316], [-2.078, 10.453, -5.918], [-6.261, 6.189, -5.903], [2.075, 6.244, -5.909], [-2.084, 2.111, -5.877], [-2.096, 6.288, -5.925], [-4.176, 2.088, -4.326], [-4.176, 6.264, -4.326], [-4.176, 10.439, -4.326], [0.0, 2.088, -4.326], [0.0, 6.264, -4.326], [-4.176, 4.176, -2.748], [-4.176, 8.351, -2.748], [0.0, 0.0, -2.748], [0.0, 4.176, -2.748], [0.0, 8.351, -2.748], [-6.264, 4.176, -1.374], [2.088, 4.176, -1.374], [2.088, 8.351, -1.374], [-2.088, 4.176, -1.374], [-2.088, 8.351, -1.374], [-2.088, 10.439, 0.0], [-6.264, 6.264, 0.0], [2.088, 6.264, 0.0], [-2.088, 2.088, 0.0], [-2.088, 6.264, 0.0], [-4.176, 2.088, 1.579], [-4.176, 6.264, 1.579], [-4.176, 10.439, 1.579], [0.0, 2.088, 1.579], [0.0, 6.264, 1.579], [-4.176, 4.176, 3.158], [-4.176, 8.351, 3.158], [0.0, 0.0, 3.158], [0.0, 4.176, 3.158], [0.0, 8.351, 3.158], [-6.264, 4.176, 4.531], [2.088, 4.176, 4.531], [2.088, 8.351, 4.531], [-2.088, 4.176, 4.531], [-2.088, 8.351, 4.531], [-1.24, 10.451, 5.717], [-6.139, 6.271, 5.927], [2.229, 6.276, 5.932], [-2.845, 2.165, 5.982], [-2.284, 6.254, 5.748], [-0.115, 5.459, 6.991], [0.06, 8.2, 8.216], [-4.023, 5.675, 7.653], [-2.292, 3.341, 8.212], [0.661, 2.161, 8.184], [2.821, 6.444, 8.368], [-2.672, 10.084, 8.128], [-2.448, 6.941, 9.375], [-7.229, 4.059, 9.387], [0.23, 5.39, 9.644], [-5.15, 8.108, 9.541], [-4.586, 2.682, 9.524], [2.555, 9.445, 9.602], [-0.703, 3.257, 10.714], [-3.441, 4.676, 10.698], [-6.261, 6.159, 10.783], [-4.147, 10.235, 10.734], [1.408, 7.426, 10.714], [-1.339, 8.928, 10.728], [-3.819, 7.469, 11.731], [1.744, 4.666, 11.71], [-3.136, 1.893, 11.713], [-1.091, 6.074, 11.742], [-0.317, 0.478, 11.76], [-5.914, 3.328, 11.718], [-2.129, 3.905, 12.53], [0.653, 2.514, 12.556], [-4.894, 5.317, 12.53], [-0.032, 8.07, 12.532], [2.756, 6.678, 12.533], [-2.806, 9.483, 12.541], [-1.15, 2.368, 12.918], [-3.926, 3.778, 12.907], [-6.702, 5.184, 12.929], [-4.625, 9.338, 12.923], [0.929, 6.543, 12.918], [-1.831, 7.971, 12.91], [-0.156, 4.376, 13.828], [-5.714, 7.167, 13.848], [1.936, 8.546, 13.826], [-2.93, 5.767, 13.842], [-0.834, 9.955, 13.83], [-3.627, 11.333, 13.843], [-3.291, 8.527, 14.745], [-5.378, 4.35, 14.746], [2.269, 5.735, 14.748], [0.182, 1.561, 14.751], [-0.511, 7.135, 14.746], [-2.596, 2.956, 14.747], [-4.381, 6.355, 15.671], [-2.288, 10.531, 15.67], [1.186, 3.57, 15.667], [3.272, 7.743, 15.669], [-1.595, 4.962, 15.669], [0.493, 9.14, 15.665], [-3.41, 4.81, 16.036], [-1.321, 8.989, 16.031], [-6.197, 6.201, 16.037], [-4.111, 10.375, 16.036], [-0.629, 3.42, 16.033], [1.459, 7.594, 16.033], [-4.49, 2.651, 16.959], [-2.405, 6.825, 16.956], [-7.277, 4.041, 16.956], [-5.189, 8.218, 16.958], [-1.708, 1.258, 16.957], [0.379, 5.43, 16.952], [-2.772, 9.568, 17.85], [-4.863, 5.39, 17.852], [2.794, 6.78, 17.858], [0.706, 2.606, 17.853], [0.009, 8.174, 17.848], [-2.076, 3.998, 17.853], [-3.858, 7.402, 18.773], [-5.941, 3.232, 18.772], [1.71, 4.617, 18.774], [-0.375, 0.446, 18.775], [-1.07, 6.014, 18.767], [-3.159, 1.836, 18.773], [-2.891, 5.86, 19.137], [-0.797, 10.036, 19.137], [-5.672, 7.252, 19.14], [-3.584, 11.43, 19.14], [-0.102, 4.467, 19.138], [1.985, 8.642, 19.139], [-3.971, 3.69, 20.059], [-1.884, 7.865, 20.049], [-6.757, 5.086, 20.066], [-4.67, 9.263, 20.054], [-1.188, 2.296, 20.065], [0.903, 6.473, 20.059]]}}], "notes_on_the_results": {"notes": ["in cells 1 and 2 the two interfaces together are rich in the semiconductor's anions, as the search could choose among a face's endings and add atoms; a real contact with fewer to draw on could have another barrier", "at electron barriers under 0.19 eV the Fermi level is inside r²SCAN's own conduction band, whose electrons may hold the barrier up", "the search could add or remove atoms at the chemical potentials given, as if from a reservoir, and the interface energy includes what that gained; had the two crystals been their only source, with pure elements left over or the alloy's proportions shifted, the same cells would give 2.36 J/m², or less if those elements reacted in turn", "along (001) this ordered alloy is a stack of pure planes, and the search tried only three of each face's four endings, so which parent compound's layer meets the contact, and a surplus of up to a plane, may come from that limit or from only a slight preference"]}, "run_times": ["structure search with the learned potential PET-MAD, 9 runs (115 to 221 atoms): 560 to 1,697 s each on 16 vCPUs (AMD EPYC).", "r²SCAN relaxation in our DFT code, 2 runs (184 to 193 atoms): 315 to 684 s each on 16 vCPUs (AMD EPYC, Intel Xeon).", "r²SCAN single point in our DFT code (184 atoms): 1,048 s on 60 vCPUs (Intel Xeon).", "r²SCAN single point in our DFT code (193 atoms): 201 s on 60 vCPUs (AMD EPYC)."]}